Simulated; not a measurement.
{"formula": "Na4(AsO4)(OH)", "space_group": "Pnma", "property": "refractive index and optical absorption", "method": {"name": "r²SCAN by independent particles, moved to HSE06's gap, without excitons, local fields, phonons or spin–orbit coupling", "program": "dft", "known_error": "In our tests on 54 crystals with direct gaps over 1.2 eV, it missed the refractive index measured below the gap by 3% on average, while Abbe numbers were about a quarter too high, and absorption near the edge was often only half the measured."}, "notes": ["The remaining notes are on the crystal's structure and ground state.", "The gap in r²SCAN is typically 20 to 30% too narrow, by our tests."], "structure": {"cell": {"a": 8.899, "b": 7.38, "c": 8.23}, "sites": [["Na", "4a", 0, 0, 0], ["Na", "4c", 0.1285, 0.25, 0.2609], ["Na", "8d", 0.1281, 0.5147, 0.6526], ["H", "4c", 0.3353, 0.25, 0.4518], ["As", "4c", 0.3618, 0.25, 0.8516], ["O", "4c", 0.0155, 0.25, 0.5233], ["O", "4c", 0.2073, 0.25, 0.9715], ["O", "4c", 0.3838, 0.25, 0.3472], ["O", "8d", 0.1297, 0.5622, 0.2349]], "relaxed_in": "r²SCAN", "starting_structure": "a calculated one from the Materials Project"}, "values": {"refractive_index_at_long_wavelengths": 1.56, "electronic_permittivity": 2.43, "refractive_index_at_589_nm": 1.58, "refractive_index_at_589_nm_by_polarisation": {"along a": 1.57, "along b": 1.57, "along c": 1.58}, "birefringence_at_long_wavelengths": 0.009, "birefringence_at_589_nm": 0.008, "abbe_number": 51, "onset_of_direct_absorption_at_1_per_μm_eV": 5.58, "onset_above_band_gap_eV": 0.09, "onset_of_direct_absorption_at_10_per_μm_eV": 6.54, "direct_absorption_at_589_nm_per_μm": 0, "efficiency_of_an_ideal_solar_cell_0.5_μm_thick_by_direct_absorption_percent": 0.0}, "ground_state": {"method": "r²SCAN", "program": "dft", "energy_above_hull_meV_per_atom": 0, "magnetic_order": "none"}, "notes_on_the_results": {"notes": ["Every transition is moved up by 1.15 eV, which makes the least direct gap 5.51 eV, as in HSE06. The band gap in HSE06 is 5.49 eV, and without phonons nothing is absorbed between the two.", "The transition across r²SCAN's least direct gap, at Γ, is allowed: its Kane energy 2|p|²/m is 1.84 eV, as a mean over polarisations (3.4 along a, 2.1 along b and 0.00 along c). That is summed over the 5 transitions within about 0.03 eV of the lowest.", "Some polarisation reaches 1 per μm at 5.56 eV, and at 5.73 eV all of them do, a spread of 0.16 eV. By axis, it is first reached at 5.56 eV along a, 5.56 eV along b and 5.73 eV along c.", "Up to 13 eV, the mean ε₂, smoothed by 0.1 eV, has peaks of 1.6 at 7.9 eV, 1.8 at 8.9 eV, 2.0 at 10.2 eV and 2.2 at 11.6 eV.", "The onsets share the error of HSE06's gap. In our tests on crystals other than halides to which it gave 4 to 6 eV, HSE06 missed 14 measured band gaps by 0.4 eV on average, nearly always too narrow, and 28 edges of absorption by as much, either way."]}, "run_times": {"this_property": ["HSE06 single point with band energies (44 atoms, 3×3×3 k-mesh, bands at 9 k-points): 35 s on 32 vCPUs (AMD EPYC).", "r²SCAN single point with independent-particle optics (44 atoms, 36 k-points, 18-point k-mesh for the optics, 285 bands, k·p interpolation between the k-points): 46 s on 16 vCPUs (AMD EPYC).", "r²SCAN single point with independent-particle optics (44 atoms, 36 k-points, 1 k-point for the optics, 72 empty bands): 15 s on 16 vCPUs (AMD EPYC).", "Together these used 35 vCPU-minutes."]}}